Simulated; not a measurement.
{"formula": "ZnS", "space_group": "P3m1", "property": "electronic permittivity and Born charges", "method": {"name": "HSE06 perturbation theory, with the ions held, on the structure from r²SCAN", "program": "dft", "known_error": "In our tests of HSE06 on 19 crystals without moments, the electronic permittivity was typically 2% from the measured one, and at worst 35% too low."}, "notes": ["The indices and the reflectance, at normal incidence, hold well below the gap and above the vibrations, and the polarisability is by Clausius and Mossotti's relation. A single permittivity is a mean over directions, and the single index and the reflectance follow from the mean electronic permittivity. The principal indices are listed lowest first, and the birefringence is their spread.", "Tensors have x along a and y in the plane of a and b, and a Born tensor is that of the atom at its site's listed position, with a row for each direction of the field. An element's sites are numbered in the structure's order.", "The structure's stability wasn't tested in HSE06.", "The remaining notes are on the crystal's structure and ground state.", "The gap in r²SCAN is typically 20 to 30% too narrow, by our tests."], "values": {"electronic_permittivity": 5.12, "refractive_index": 2.26, "principal_refractive_indices": [2.26, 2.26, 2.271], "birefringence": 0.011, "reflectance_below_the_gap": 0.15, "electronic_polarisability_Å3_per_formula_unit": 5.41, "electronic_permittivity_tensor": [[5.11, 0, 0], [0, 5.11, 0], [0, 0, 5.16]], "born_charges_e": [{"site": "Zn1", "mean": 2.01}, {"site": "Zn2", "mean": 1.99, "tensor": [[1.96, 0, 0], [0, 1.96, 0], [0, 0, 2.04]]}, {"site": "Zn3", "mean": 1.99, "tensor": [[1.96, 0, 0], [0, 1.96, 0], [0, 0, 2.04]]}, {"site": "Zn4", "mean": 2.0, "tensor": [[1.99, 0, 0], [0, 1.99, 0], [0, 0, 2.01]]}, {"site": "Zn5", "mean": 2.01}, {"site": "Zn6", "mean": 2.0, "tensor": [[2.0, 0, 0], [0, 2.0, 0], [0, 0, 2.01]]}, {"site": "Zn7", "mean": 1.99, "tensor": [[1.96, 0, 0], [0, 1.96, 0], [0, 0, 2.04]]}, {"site": "Zn8", "mean": 2.0, "tensor": [[1.97, 0, 0], [0, 1.97, 0], [0, 0, 2.04]]}, {"site": "Zn9", "mean": 2.01}, {"site": "Zn10", "mean": 2.0, "tensor": [[2.0, 0, 0], [0, 2.0, 0], [0, 0, 2.01]]}, {"site": "Zn11", "mean": 2.01}, {"site": "Zn12", "mean": 2.0, "tensor": [[1.98, 0, 0], [0, 1.98, 0], [0, 0, 2.04]]}, {"site": "Zn13", "mean": 2.01}, {"site": "Zn14", "mean": 2.0, "tensor": [[1.98, 0, 0], [0, 1.98, 0], [0, 0, 2.04]]}, {"site": "S1", "mean": -2.0, "tensor": [[-1.99, 0, 0], [0, -1.99, 0], [0, 0, -2.02]]}, {"site": "S2", "mean": -1.99, "tensor": [[-1.96, 0, 0], [0, -1.96, 0], [0, 0, -2.04]]}, {"site": "S3", "mean": -2.0, "tensor": [[-1.98, 0, 0], [0, -1.98, 0], [0, 0, -2.03]]}, {"site": "S4", "mean": -2.0, "tensor": [[-1.99, 0, 0], [0, -1.99, 0], [0, 0, -2.03]]}, {"site": "S5", "mean": -2.01}, {"site": "S6", "mean": -2.0, "tensor": [[-1.97, 0, 0], [0, -1.97, 0], [0, 0, -2.05]]}, {"site": "S7", "mean": -1.99, "tensor": [[-1.96, 0, 0], [0, -1.96, 0], [0, 0, -2.05]]}, {"site": "S8", "mean": -2.0}, {"site": "S9", "mean": -2.01}, {"site": "S10", "mean": -2.0, "tensor": [[-1.99, 0, 0], [0, -1.99, 0], [0, 0, -2.03]]}, {"site": "S11", "mean": -2.0, "tensor": [[-1.99, 0, 0], [0, -1.99, 0], [0, 0, -2.03]]}, {"site": "S12", "mean": -2.0}, {"site": "S13", "mean": -2.0, "tensor": [[-1.99, 0, 0], [0, -1.99, 0], [0, 0, -2.03]]}, {"site": "S14", "mean": -2.0}]}, "measured": ["Measured on ZnS (sphalerite, F-43m): electronic permittivity 5.2.", "Measured on ZnS (phase not stated): electronic permittivity 5.07 (300 K).", "Measured on ZnS (F-43m): electronic permittivity 5.13.", "Measured on ZnS (zincblende, F-43m): refractive index 2.37 (average index).", "Measured on ZnS (phase not stated): refractive index 2.37 (single value).", "Measured on ZnS (wurtzite, P63mc): size of the birefringence 0.004 (single crystal, at 1400 nm).", "Measured on ZnS (wurtzite, P63mc): size of the birefringence 0.02."], "structure": {"cell": {"a": 3.809, "c": 43.622}, "sites": [["Zn", "1a", 0, 0, 0], ["Zn", "1a", 0, 0, 0.143], ["Zn", "1a", 0, 0, 0.2861], ["Zn", "1a", 0, 0, 0.5003], ["Zn", "1a", 0, 0, 0.7144], ["Zn", "1b", "1/3", "2/3", 0.0714], ["Zn", "1b", "1/3", "2/3", 0.2145], ["Zn", "1b", "1/3", "2/3", 0.3575], ["Zn", "1b", "1/3", "2/3", 0.6431], ["Zn", "1b", "1/3", "2/3", 0.8572], ["Zn", "1c", "2/3", "1/3", 0.4289], ["Zn", "1c", "2/3", "1/3", 0.5718], ["Zn", "1c", "2/3", "1/3", 0.7858], ["Zn", "1c", "2/3", "1/3", 0.9287], ["S", "1a", 0, 0, 0.0535], ["S", "1a", 0, 0, 0.1966], ["S", "1a", 0, 0, 0.3397], ["S", "1a", 0, 0, 0.5539], ["S", "1a", 0, 0, 0.7679], ["S", "1b", "1/3", "2/3", 0.125], ["S", "1b", "1/3", "2/3", 0.2681], ["S", "1b", "1/3", "2/3", 0.411], ["S", "1b", "1/3", "2/3", 0.6966], ["S", "1b", "1/3", "2/3", 0.9108], ["S", "1c", "2/3", "1/3", 0.4823], ["S", "1c", "2/3", "1/3", 0.6253], ["S", "1c", "2/3", "1/3", 0.8393], ["S", "1c", "2/3", "1/3", 0.9822]], "relaxed_in": "r²SCAN", "starting_structure": "a calculated one from the Materials Project"}, "ground_state": {"method": "r²SCAN", "program": "dft", "energy_above_hull_meV_per_atom": 0, "magnetic_order": "none"}, "run_times": {"this_property": ["HSE06 single point (28 atoms, 25 k-points): 73 s on 16 vCPUs (Intel Xeon).", "HSE06 DFPT permittivity and Born charges with their ground state (28 atoms, 25 k-points, further k-points of its own for the field's response): 6.2 min on 32 vCPUs (Intel Xeon).", "Together these used 3.6 vCPU-hours."]}}